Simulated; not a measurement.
{"formula": "Ba2SrZn3F12", "space_group": "R-3m", "property": "orbital make-up of the electronic states", "method": {"name": "r²SCAN, with Löwdin's projections of the states", "program": "our DFT code", "known_error": "In our tests on 61 crystals, our DFT code and VASP agreed within 0.05 eV on a centre and 1 point on a share nine times in ten, but another choice of orbitals often changes a share by 10 to 60% of itself, and typically moves a centre by 0.1 eV, or by 0.3 for an early metal's d and 0.7 for a metal's p."}, "notes": ["Our DFT code projects the states on free atoms' orbitals, made orthogonal by Löwdin's method, and our own script averages over energy, so counts and shares are approximate.", "A shell's centre is the mean energy of the middle 80% of its filled states, over all its element's atoms, and its marks are the means around their 10% and 90% points. Its count includes its share of the bonds, so a formally empty shell has one too.", "What a shell has below the lowest energy that is counted, as in the 2s bands of N, O and F, is left out, so its count can be short.", "In our tests against measurement (in arXiv:1505.05245 and arXiv:2007.11150), r²SCAN put the d states of Zn and Cd 1.6 to 3.2 eV too high.", "Energies are from the valence-band top, and states are counted down to −12 eV, or −17 for Ba 5p and Zn 3d. A shell may have gaps between its marks, so its centre is a mean and needn't be a level. Weight in a distant band can pull a mark far out, and the centre too.", "The shares of the highest filled and the lowest empty state are means over any states that are degenerate with them. Those within 0.3 eV can differ, since a flatter band nearby can outweigh that state.", "The empty d shells of Ba and Sr are projected on for the shares, and not for the counts.", "The d shells of Ba and Sr are wide enough to take in part of the neighbours' states, so their weight in the filled states can be too high.", "These states are calculated without spin–orbit coupling, which would split Ba 5p.", "The remaining notes are on the crystal's structure and ground state.", "The gap of a halide in r²SCAN is typically 25 to 35% too narrow, by our tests."], "caution": "Some of these results are doubtful; see the notes after them.", "values": {"filled_shells": {"Ba 5p": {"electrons_per_atom": 5.9, "centre_eV": -10.06, "lower_mark_eV": -10.4, "upper_mark_eV": -9.0}, "Zn 3d": {"electrons_per_atom": 10.0, "centre_eV": -2.98, "lower_mark_eV": -4.5, "upper_mark_eV": -0.8}, "F 2p": {"electrons_per_atom": 5.8, "centre_eV": -2.57, "lower_mark_eV": -4.6, "upper_mark_eV": -1.0}}, "shares_within_0.3_eV_of_the_valence_band_top_percent": {"F 2p": 58, "Zn 3d": 40, "Ba 5d": 1, "the rest": 1}, "shares_within_0.3_eV_of_the_conduction_band_bottom_percent": {"F 2p": 5, "Sr 4d": 1, "Ba 5d": 1, "the rest": 93}, "shares_of_the_highest_filled_state_percent": {"F 2p": 58, "Zn 3d": 41}, "shares_of_the_lowest_empty_state_percent": {"F 2p": 4, "Sr 4d": 1, "the rest": 95}}, "structure": {"cell": {"a": 7.326, "c": 16.878}, "sites": [["Ba", "6c", 0, 0, 0.3885], ["Sr", "3a", 0, 0, 0], ["Zn", "9d", 0.5, 0, 0.5], ["F", "18h", 0.1363, 0.8637, 0.1372], ["F", "18h", 0.141, 0.859, 0.7153]], "relaxed_in": "r²SCAN", "starting_structure": "a calculated one from the Alexandria database"}, "ground_state": {"method": "r²SCAN", "program": "our DFT code", "energy_above_hull_meV_per_atom": 70, "magnetic_order": "none"}, "notes_on_the_results": {"notes": ["The highest energy at which Ba 5p holds most of the states is −9.82 eV, and the next band begins 4.25 eV above that.", "The rest of the states lies in shells that aren't named, such as most elements' outer s, or in no orbital, as between the atoms. At the conduction-band bottom it is so large that the named shells are a poor description. Most metals' empty p shells aren't projected on, so their neighbours' counts and shares take in part of that weight."]}, "run_times": {"this_property": ["Our DFT code, r²SCAN single point with density of states, 2 runs (18 atoms, 5×5×5 k-mesh, 10×10×10 k-mesh for the density of states): 22 s each on 16 vCPUs (AMD EPYC).", "Of these, the runs added for the analysis of the shells (methods run: r²SCAN) used 5.9 vCPU-minutes.", "Of these, the runs added for the analysis of the band edges (methods run: r²SCAN) used 5.9 vCPU-minutes.", "A calculation may also rest on runs that weren't added for it."]}}